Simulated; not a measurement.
{"formula": "Sc3PtAuIn3", "space_group": "P-6", "property": "plasma frequency and Fermi velocity", "method": {"name": "r²SCAN", "program": "The DFT code and BoltzTraP2 26.3.1", "known_error": "In our tests on 28 metals, its plasma frequencies missed the measured ones by 13% in the median and were mostly too high, most of all in the magnets Fe and FeSn, at 1.7 and 2.6 times the measured."}, "notes": ["BoltzTraP2 interpolated the bands from 364 irreducible k-points. The sums over the Fermi surface are at 300 K, without spin–orbit coupling. The plasma frequency is Drude's, unscreened. All electrons are taken to have one mean free path λ, which isn't calculated. Correlations that make electrons heavier are left out."], "structure": {"cell": {"a": 7.512, "c": 3.387}, "sites": [["Sc", "3j", 0.0761, 0.3188, 0], ["Pt", "1b", 0, 0, 0.5], ["Au", "1d", "1/3", "2/3", 0.5], ["In", "3k", 0.4342, 0.3361, 0.5]], "relaxed_in": "r²SCAN", "starting_structure": "a calculated one from the Open Quantum Materials Database"}, "values": {"plasma_frequency_eV": 4.12, "rms_fermi_velocity_1e5_m_per_s": 5.05, "resistivity_times_mean_free_path_1e-16_ohm_m2": 15.6, "lowest_plasma_frequency_eV": 3.0, "highest_plasma_frequency_eV": 5.73, "resistivity_times_mean_free_path_along_best_axis_1e-16_ohm_m2": 8.8, "resistivity_times_mean_free_path_along_worst_axis_1e-16_ohm_m2": 25.3}, "ground_state": {"method": "r²SCAN", "program": "dft", "energy_above_hull_meV_per_atom": 0, "magnetic_order": "none"}, "notes_on_the_results": {"notes": ["The plasma frequency is 3.00 eV in the ab plane and 5.73 along c, with a root mean square of 4.12. On their own k-mesh, these sums have 0.53 states per eV and atom at the Fermi level.", "The resistivity times λ is 25.3 × 10⁻¹⁶ Ω m² in the ab plane and 8.80 along c, with a harmonic mean of 15.6."]}, "run_times": {"this_property": ["r²SCAN single point with band energies (8 atoms, 324 k-points, bands at 64 k-points): 23 s on 4 vCPUs (AMD EPYC).", "r²SCAN single point with band energies, 4 runs (8 atoms, 324 k-points): from 11 s (bands at 140 k-points) to 18 s (bands at 364 k-points) on 16 vCPUs (AMD EPYC), summing to 63 s.", "BoltzTraP2, band interpolation and Boltzmann transport, 3 runs (8 atoms, 6 bands): from 4 s (364 irreducible k-points) to 9 s (64 irreducible k-points) on 4 vCPUs (AMD EPYC), summing to 20 s.", "Together these used 20 vCPU-minutes."]}}